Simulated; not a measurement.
{"formula": "Ba2CuTi2F14", "space_group": "C2/c", "property": "relaxed structure and formation energy", "method": {"name": "r²SCAN+U (U = 3 eV on Cu and 1.4 eV on Ti)", "program": "dft", "known_error": "On oxides, oxysalts and halides of mono- and divalent Cu in our tests, each left out of the fit of its elements' energies, it missed measured formation enthalpies by 0.02 eV per atom on average. Its competing phases and elements may have used any of our builds. Put on one zero, their energies agreed within 0.13 meV per atom in nine of ten, but about one magnetic run in fifty ended in another state."}, "notes": ["The hull is built from a list of measured and predicted phases of these elements, in the same method. Most of those were relaxed by a learned potential and then loosely by DFT, which in a few left the potential's cell as it was.", "The energies of the metals with a U, and of O₂, F₂ and Cl₂, each have a shift that is fitted to measured formation enthalpies.", "In our tests on fluorides of Cr and Co, the method favoured the metal's higher valence by about 0.2 eV per metal atom, which bears on the energy above the hull.", "A label such as F1 counts that element's sites, in the structure's order.", "The formation energy is relative to bcc Ba, Cu's fitted energy, Ti's fitted energy and F₂'s fitted energy.", "Our list of phases has no other structure of this formula, so none was compared.", "The relaxed crystal is itself among the listed phases, one from the Materials Project.", "In our tests on five chlorides and bromides, the gap in r²SCAN with a U was up to 1.5 eV too narrow. We have tested no fluoride, whose gap may be several eV too narrow.", "r²SCAN+U can choose the wrong magnetic order, or give one to a crystal that really has none."], "caution": "Some of these results are doubtful; see the notes after them.", "structure": {"cell": {"a": 14.078, "b": 5.205, "c": 15.078, "beta": 92.63}, "sites": [["Ba", "8f", 0.1841, 0.4527, 0.1165], ["Cu", "4a", 0, 0, 0], ["Ti", "8f", 0.118, 0.4897, 0.3706], ["F", "8f", -0.0053, 0.4467, 0.8387], ["F", "8f", 0.0702, 0.0603, 0.103], ["F", "8f", 0.077, 0.3262, 0.4773], ["F", "8f", 0.1377, 0.1996, 0.307], ["F", "8f", 0.1277, 0.202, 0.94], ["F", "8f", 0.1778, 0.3269, 0.7817], ["F", "8f", 0.2416, 0.4361, 0.4277]], "relaxed_in": "r²SCAN+U (U = 3 eV on Cu and 1.4 eV on Ti)", "before_relaxation": {"source": "a calculated one from the Materials Project", "space_group": "C2/c", "cell": {"a": 14.407, "b": 5.381, "c": 15.313, "beta": 91.19}, "sites": [["Ba", "8f", 0.1775, 0.4283, 0.1235], ["Cu", "4a", 0, 0, 0], ["Ti", "8f", 0.1216, 0.4791, 0.3713], ["F", "8f", 0.0002, 0.4408, 0.8486], ["F", "8f", 0.0621, 0.0635, 0.1033], ["F", "8f", 0.0857, 0.295, 0.4758], ["F", "8f", 0.1258, 0.2205, 0.2938], ["F", "8f", 0.1424, 0.2449, 0.9493], ["F", "8f", 0.1739, 0.3167, 0.7834], ["F", "8f", 0.2461, 0.3891, 0.4116]]}}, "values": {"formation_energy_eV_per_atom": -3.567, "energy_above_hull_meV_per_atom": 56, "band_gap_eV": 3.61, "gap_is_direct": true, "least_direct_gap_eV": 3.61, "density_g_per_cm3": 4.21, "volume_Å3_per_atom": 14.52, "magnetic_order": "ferromagnetic", "kind_of_order_is_decided_in_this_method": false, "net_moment_μB_per_formula_unit": 1.0, "dimensions_of_bonding": 3, "is_polar": false, "nearest_neighbours_Å": {"Ti–F": 1.81, "Cu–F": 1.83, "Ba–F": 2.6}, "neighbours": {"Ba": "12 F at 2.60 to 3.25 Å [1 more F at 3.55 Å]", "Cu": "6 F (2 at 1.83, 2 at 2.05 and 2 at 2.30 Å, the nearest two 180° apart) [CuF₆ octahedron, uneven bonds, angles 82 to 98°]", "Ti": "6 F at 1.81 to 1.93 Å [TiF₆ octahedron, angles 81 to 100°]", "F1": "1 Ti at 1.81 Å and 1 Ba at 2.69 Å", "F2": "1 Cu at 1.83 Å and 1 Ba at 2.60 Å", "F3": "1 Ti at 1.93 Å, 1 Cu at 2.05 Å (Ti–F–Cu 133°) and 1 Ba at 2.78 Å", "F4": "1 Ti at 1.82 Å and 2 Ba at 3.00 and 3.25 Å", "F5": "1 Ti at 1.92 Å, 1 Cu at 2.30 Å (Ti–F–Cu 124°) and 2 Ba at 2.93 and 3.04 Å", "F6": "1 Ti at 1.88 Å and 2 Ba at 2.75 and 2.82 Å", "F7": "1 Ti at 1.93 Å and 3 Ba (1 at 2.82, 1 at 2.97 and 1 at 3.05 Å)"}, "shortest_distances_of_other_pairs_Å": {"Cu–Ti": 3.66, "Ba–Ti": 3.68, "Ba–Cu": 3.87}, "lowest_mixture_of_other_formulas": [{"formula": "BaTiF6", "space_group": "R-3m", "share_of_atoms": 0.842, "formation_energy_eV_per_atom": -3.95, "structure_is_from": "the Materials Project"}, {"formula": "CuF2", "space_group": "P2_1/c", "share_of_atoms": 0.158, "formation_energy_eV_per_atom": -1.878, "structure_is_from": "the Materials Project"}], "energy_above_that_mixture_meV_per_atom": 56}, "notes_on_the_results": {"notes": ["DFT reaches this structure both by itself and after a learned potential has taken the relaxation's first steps. No distortion of lower symmetry was looked for, except any that an order of spins or orbitals brings, so the crystal may be unstable against one.", "The lowest orders that were compared lie within 1 meV per magnetic atom of each other, so in this method the crystal would order only below about 10 K, if at all, unless other pairs of spins couple more strongly.", "Through its 12 F, Ba shares faces with 1 Ba and 2 Ti, edges with 3 Ba, 1 Cu and 2 Ti, and corners with 2 Ba, 2 Cu and 1 Ti. Through its 6 F, Cu shares edges with 2 Ba, and corners with 4 Ba and 4 Ti. Through its 6 F, Ti shares faces with 2 Ba, edges with 2 Ba, and corners with 1 Ba and 2 Cu.", "The magnetic order is undecided, since the lowest states are too close to rank with confidence.", "Occupations of the d shells' natural orbitals, out of 1 for each spin, with U = 3 eV on Cu and 1.4 eV on Ti: Cu, majority 1.00, 0.99 × 3, 0.98 and minority 1.00 × 2, 0.99 × 2, 0.22; Ti, 0.26, 0.25, 0.17, 0.15 × 2 in both spins.", "The electrons with a U may settle in several states, and this is the lowest that a search found in this cell.", "The band gap is direct, at the zone-boundary point k = (0.5, 0.5, 0). Both edges of the gap belong to the minority spin. The valence bands are as high at a point near k = (0.17, 0.39, 0.17), to within 0.01 eV. Here k is in the reciprocal axes of the conventional cell."]}, "run_times": {"relaxation_and_ground_state": ["The learned potential PET-MAD, first guess at the structure, which DFT may not use (38 atoms): 20 s on 4 vCPUs (AMD EPYC).", "r²SCAN+U single point, 22 runs: from 11 s (38 atoms, 24 k-points, light settings) to 2.5 min (152 atoms, 10 k-points, spin-polarised, light settings) on 16 vCPUs (AMD EPYC), summing to 15 min.", "r²SCAN+U search for the lowest filling of the orbitals, 3 runs (38 atoms, 5 k-points, spin-polarised, light settings): 36 s to 2.3 min each on 4 vCPUs (AMD EPYC), summing to 4.4 min.", "r²SCAN+U relaxation, 2 runs (38 atoms, spin-polarised): 32 s (12 k-points, 7 steps) and 49 s (24 k-points, 6 steps) on 16 vCPUs (AMD EPYC).", "r²SCAN+U single point with band energies, 2 runs (38 atoms, 80 k-points, spin-polarised): 51 s (bands at 27 k-points) and 69 s (bands at 36 k-points) on 16 vCPUs (AMD EPYC).", "Together these used 5.3 vCPU-hours."]}}